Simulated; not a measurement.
{"material": "I4/mmm In(001) on Pm-3m Sr₃SnO(100)", "family": "joints between two conductors", "design": {"substrate": "Sr3SnO", "film": "In", "fit": 1}, "method": "One abrupt interface between two stoichiometric slabs in vacuum, at 0 K, with the film strained to the substrate. Indices are on the axes of each space group's standard setting. Each crystal was relaxed beforehand in r²SCAN+rVV10 in VASP. The learned potential PET-MAD ranked its faces and endings, and with D3 chose the arrangement, and but for magnetic metals and some other magnets set the film's thinning and inner displacements and each slab's far face, which DFT holds as they are. r²SCAN+rVV10 in our DFT code (PAW, 480 eV, dipole correction) relaxed up to 6 Å on each side of the interface, and the same atoms of each slab alone, for up to three pairs of endings. The values are those of the pair with the highest work of separation less the cost of its two cuts, which is the potential's less what the bare slabs gain in DFT.", "check_against_measurements": {"summary": "The works were compared with published values for 30 pairs. The 6 pairs of solid elements, whose values rest on estimated surface energies, were 0.27 J/m² off (root mean square), but the 24 of a metal on a carbide, nitride or boride, mostly measured as liquid drops and then raised by 28% (the median by which the solid metals' calculated surface energies exceed their liquids' measured surface tensions), were 1.3 J/m² too high on average, and their differences hardly beat predicting none (1.15 against 1.26 J/m²). The work functions of 41 faces, nearly all of elements, were 0.31 eV off, and 0.11 eV too low on average. Works between other compounds, and the distance, are unchecked. About a fifth of the library was added after this comparison: most of its magnets, ordered alloys and semimetals, every crystal of over 24 atoms, and those with Pr, Nd or a noble gas.", "properties": {"work of separation": {"bar": "missed, with an error in a change of 1.18 J/m², against a bar of 0.45 and 1.44 for predicting no change", "least_change_taken_as_resolved": "1.45 J/m²"}, "contact potential": {"bar": "missed, with an error in a change of 0.41 eV, against a bar of 0.30 and 0.82 for predicting no change", "least_change_taken_as_resolved": "0.45 eV"}}}, "warnings": ["Nothing tests how far the two crystals would react in time, or whether this interface could be grown. Other faces, endings or oxygen contents can give very different values."], "caution": "Some of these results are doubtful; see the notes after them.", "substrate": {"formula": "Sr3SnO", "space_group": "Pm-3m", "face": "(100)", "cells_in_the_ending": 1, "outer_planes_before_relaxing": "Sr₂O, SrSn at 2.6 Å", "on_the_relaxed_bare_face": "each element's outermost atom lies at a depth of 0.0 Å for Sr, 0.2 Å for O and 2.5 Å for Sn", "bare_work_function_eV": 2.96}, "film": {"formula": "In", "space_group": "I4/mmm", "face": "(001)", "cells_in_the_ending": 1, "outer_planes_before_relaxing": "In, In at 2.4 Å", "note": "The lattice lengths are the unstrained crystal's, and the bare levels the strained film's.", "bare_work_function_eV": 3.93}, "fit": "5 cells of In(001) on 2 of Sr₃SnO(100), with [2-10] along [011], in 52.7 Å² and 55 atoms; the film is strained by −1.9% and −1.9% in the plane and +4.2% along its normal", "values": {"work_of_separation_J_per_m2": 1.25, "shortest_distance_across_A": 3.19, "contact_potential_eV": 0.97}, "standard_errors": {}, "definitions": {"work_of_separation_J_per_m2": "The energy to part the interface into two relaxed slabs, with the film still strained.", "shortest_distance_across_A": "The shortest distance between an atom of the substrate and one of the film.", "contact_potential_eV": "The film's work function less the substrate's, on the bare faces that join."}, "search": ["the learned potential PET-MAD, with D3's dispersion, relaxed 32 placings of 2 pairs of endings, and has a work of separation of 1.16 J/m² for this one", "Sr₃SnO ends, before relaxing and in one cell of its face, in Sr₂O, SrSn at 2.6 Å"], "other_endings": ["in the same DFT with Sr₃SnO ending in SrSn, Sr₂O at 2.6 Å, which ranks 0.10 J/m² behind: contact potential +0.52 eV and work of separation 1.15 J/m², with a bare work function of 3.41 eV for Sr₃SnO and In–Sn nearest across (its joined cell's furthest atom, of In, moved 1.58 Å; less sure, for a rearranged joined cell and a slab that may have changed form)"], "bonding": "shortest distance across 3.19 Å (In–O, the film's atom first); contacts within 1.17 times their covalent radii and 0.7 Å of both atoms' shortest: In–Sr 17.1 per nm² at 3.41–3.89 Å", "structure": {"cell_A": [[5.131, 5.131, 0.0], [-5.131, 5.131, 0.0], [0.0, 0.0, 40.32]], "symbols": "Sr Sn Sr Sr O Sr Sn Sr Sr O Sr Sn Sr Sr O Sr Sn Sr Sr O Sr Sn Sr Sr O Sr Sn Sr Sr O In In In In In In In In In In In In In In In In In In In In In In In In In", "substrate_atoms": 30, "positions_from_the_learned_potential_A": [[2.56, 2.57, 7.3], [5.13, 5.13, 7.65], [-0.0, 2.57, 10.04], [-2.57, 5.13, 10.04], [2.56, 2.56, 10.0], [2.57, 2.57, 12.64], [0.0, 0.0, 12.64], [0.0, 2.57, 15.2], [-2.57, 5.13, 15.2], [2.57, 2.57, 15.2], [2.56, 2.57, 17.81], [-5.13, 5.13, 17.83], [-0.02, 2.26, 20.45], [-2.27, 5.1, 20.42], [-2.56, 7.7, 20.22], [2.56, 7.7, 7.3], [-0.01, 5.13, 7.65], [-0.0, 7.7, 10.04], [2.56, 5.13, 10.04], [2.56, 7.7, 10.0], [-2.57, 2.57, 12.64], [0.0, 5.13, 12.64], [0.0, 7.7, 15.2], [2.57, 5.13, 15.2], [-2.57, 2.57, 15.2], [2.57, 7.68, 17.78], [0.0, 5.14, 17.83], [0.01, 7.98, 20.41], [2.27, 5.14, 20.44], [-2.56, 2.57, 20.14], [3.64, 5.78, 33.02], [-0.46, 8.85, 30.6], [3.64, 5.78, 28.19], [-0.53, 8.79, 25.78], [3.64, 5.7, 23.47], [-3.54, 4.75, 33.02], [-2.52, 2.7, 30.6], [-3.54, 4.76, 28.19], [-2.56, 2.66, 25.78], [-3.71, 4.67, 23.44], [2.62, 2.7, 33.02], [-1.49, 5.78, 30.6], [2.62, 2.71, 28.19], [-1.56, 5.74, 25.77], [2.56, 2.61, 23.26], [0.56, 6.8, 33.02], [1.59, 4.75, 30.6], [0.57, 6.81, 28.19], [1.55, 4.68, 25.78], [0.51, 6.66, 23.48], [-0.46, 3.73, 33.02], [0.56, 1.67, 30.6], [-0.46, 3.73, 28.19], [0.53, 1.64, 25.77], [-0.52, 3.74, 23.45]], "relaxed_positions_A": [[2.56, 2.57, 7.3], [5.13, 5.13, 7.65], [-0.0, 2.57, 10.04], [-2.57, 5.13, 10.04], [2.56, 2.56, 10.0], [2.57, 2.57, 12.64], [0.0, 0.0, 12.64], [0.0, 2.57, 15.2], [-2.57, 5.13, 15.2], [2.57, 2.57, 15.2], [2.56, 2.56, 17.78], [-5.13, 5.13, 17.77], [-0.01, 2.26, 20.41], [-2.26, 5.12, 20.41], [-2.57, 7.7, 20.15], [2.56, 7.7, 7.3], [-0.01, 5.13, 7.65], [-0.0, 7.7, 10.04], [2.56, 5.13, 10.04], [2.56, 7.7, 10.0], [-2.57, 2.57, 12.64], [0.0, 5.13, 12.64], [0.0, 7.7, 15.2], [2.57, 5.13, 15.2], [-2.57, 2.57, 15.2], [2.57, 7.7, 17.76], [-0.0, 5.13, 17.77], [0.01, 8.0, 20.39], [2.26, 5.14, 20.39], [-2.56, 2.56, 20.11], [3.97, 6.78, 33.54], [-0.14, 9.86, 31.12], [3.97, 6.78, 28.7], [-0.53, 8.64, 25.9], [3.61, 5.65, 23.48], [-3.22, 5.75, 33.54], [-2.19, 3.7, 31.12], [-3.22, 5.76, 28.7], [-2.59, 2.52, 25.93], [-3.72, 4.59, 23.45], [2.94, 3.7, 33.54], [-1.17, 6.78, 31.12], [2.94, 3.71, 28.7], [-1.58, 5.59, 25.9], [2.53, 2.55, 23.34], [0.89, 7.81, 33.54], [1.91, 5.75, 31.12], [0.89, 7.81, 28.7], [1.53, 4.55, 25.91], [0.49, 6.57, 23.46], [-0.14, 4.73, 33.54], [0.89, 2.67, 31.12], [-0.14, 4.73, 28.7], [0.5, 1.51, 25.92], [-0.59, 3.64, 23.48]], "largest_force_eV_per_A": 0.053}, "notes_on_the_results": {"warnings": ["Sr₃SnO has few states at its Fermi level, which its faces, strain or doping can therefore move, and it's calculated without spin–orbit coupling.", "The joined cell has rearranged, moving an atom of In in In by 1.3 Å, and another search could end elsewhere.", "The calculated cell of In differs in shape from its measured one by over 5%, so the fit and the strains may not be the real crystal's."]}, "run_times": ["structure search with the learned potential PET-MAD and D3 (55 atoms): 80 s on 16 vCPUs (AMD EPYC).", "r²SCAN+rVV10 relaxation of a slab in our DFT code, 3 runs (30 to 55 atoms): 75 to 404 s each on 16 vCPUs (AMD EPYC).", "r²SCAN+rVV10 single point of a slab in our DFT code, 3 runs (30 to 55 atoms): 254 to 1,087 s each on 16 vCPUs (AMD EPYC).", "r²SCAN+rVV10 relaxation of a slab in our DFT code, 2 runs (25 to 55 atoms): 41 to 210 s each on 16 vCPUs (AMD EPYC).", "r²SCAN+rVV10 single point of a slab in our DFT code, 2 runs (25 to 55 atoms): 40 to 233 s each on 16 vCPUs (AMD EPYC)."]}